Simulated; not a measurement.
{"formula": "Ba3In2P4", "space_group": "C2/c", "property": "point defect", "of": {"defect": "K on Ba's site", "site": ["Ba", "8f", 0.1225, 0.3705, 0.5438]}, "method": {"name": "DD-RSH-CAM supercell at one k-point, with the atoms held where r²SCAN+rVV10 left them after a search in PBEsol, and corrected for its size", "program": "VASP 6.6.1, with our DFT code for the band gap and the permittivities, and pydefect 0.10.1 for the correction", "known_error": "Four deep acceptors' levels were 0.4 to 1.2 eV deeper than measured."}, "notes": ["Charges from +1 to −1 were calculated, in a supercell of 54 atoms whose images lie 10.9 Å apart. There, at one mean-value k-point, away from Γ, VASP relaxed eleven defect structures with PBEsol, and then, with r²SCAN+rVV10, the best at each charge that the defect held. A relaxation stops, often at its first step in the second functional, once it is predicted to gain under 4 meV more in the first or 8 meV in the second, and that gain is counted. One that runs out of steps may have up to 50 meV left. The size correction (after Kumagai and Oba) uses a static permittivity of 16 to 21 by axis. Of two sites it is on the one that is lowest at a charge of −1, by 0.06 eV in PBEsol. Its other charges were started only there, and on another site its levels may differ.", "Only the nearest neighbours are listed, so longer bonds may be left out.", "A shallow level's depth isn't the hybrid's own, since the model takes its mass and permittivity from the study in r²SCAN.", "The remaining notes are on the crystal's structure and ground state.", "The gap in r²SCAN+rVV10 is typically 20 to 30% too narrow, by our tests."], "caution": "Some of these results are doubtful; see the notes after them.", "structure": {"cell": {"a": 14.012, "b": 10.871, "c": 7.07, "beta": 90.14}, "sites": [["Ba", "4e", 0, 0.0989, 0.25], ["Ba", "8f", 0.1225, 0.3705, 0.5438], ["In", "8f", 0.2037, 0.1224, 0.9158], ["P", "8f", 0.1162, 0.3253, 0.027], ["P", "8f", 0.1581, 0.0854, 0.568]], "relaxed_in": "r²SCAN+rVV10", "starting_structure": "a calculated one from the Materials Project"}, "values": {"host_band_gap_eV": 1.92, "stable_charges": [0, -1], "transition_levels": [{"charges": "0/-1", "above_valence_band_eV": 0.02, "below_conduction_band_eV": 1.9, "kind": "shallow acceptor"}]}, "ground_state": {"method": "r²SCAN+rVV10", "program": "our DFT code", "energy_above_hull_meV_per_atom": 0, "magnetic_order": "none"}, "notes_on_the_results": {"notes": ["VASP then ran DD-RSH-CAM on two of the defect's structures and on the perfect cell, with the atoms held. Those are the states that were stable in r²SCAN or might become so, and the hybrid hasn't tested any other charge. The valence-band top is the perfect cell's highest level, moved by r²SCAN's step from its k-point to the true top, and the gap of 1.9 eV is DD-RSH-CAM's by our DFT code. DD-RSH-CAM's share of exact exchange falls from 100% at short range to 12% at long range, which is the inverse of the crystal's electronic permittivity, and is half way between at 0.4 Å.", "As the Fermi level rises through the gap, the defect's charge goes from 0 to −1. (0/−1) is shallow: no deeper state of its hole was found, and a hydrogen-like model with a calculated band mass of 0.46 free-electron masses binds it by roughly 0.019 eV. No positive state was found to be stable in the gap.", "Counting from the valence-band top, the study from r²SCAN+rVV10's energies, in HSE06's gap of 1.8 eV, has (0/−1) shallow, about 0.019 eV from the valence-band top by a hydrogen-like model.", "At a charge of −1, it has 6 P at 3.16 to 3.86 Å and 1 In at 3.63 Å, where Ba had 6 P at 3.14 to 3.69 Å and 1 In at 3.68 Å.", "In DD-RSH-CAM some of the charge is in a band at a charge of 0, so that state is left out.", "These further numbers aren't settled. A state at a charge of 0 isn't counted, since some of the charge is in a band. If it is counted, then by DD-RSH-CAM's own states, at 0 and −1, (0/−1) lies 0.04 eV above the valence-band top. The energy of so spread a hole depends on the cell. At its one k-point, the perfect crystal's highest filled level lies 0.26 eV below the valence-band top, and the hole gains up to 0.18 eV by exchange with itself.", "The remaining notes are on the crystal's structure and ground state.", "Learned potentials relaxed some other structures of this formula and put them higher, and DFT didn't calculate them, so one may still be lower."]}, "run_times": {"this_property": ["Our DFT code, r²SCAN DFPT permittivity and Born charges with their ground state (18 atoms, 48 k-points, further k-points of its own for the field's response): 3.0 min on 16 vCPUs (AMD EPYC).", "Our DFT code, RPA@r²SCAN dielectric matrix at one q-point with its ground state (18 atoms, 2 k-points, 2,246 empty bands, 100 eV screening cutoff): 99 s on 16 vCPUs (AMD EPYC).", "Our DFT code, DD-RSH-CAM single point (18 atoms, 36 k-points): 2.7 min on 32 vCPUs (Intel Xeon).", "Our DFT code, DD-RSH-CAM's screened stand-in single point with band energies (18 atoms, 36 k-points, bands at 3 k-points): 4.1 min on 32 vCPUs (Intel Xeon).", "Our DFT code, r²SCAN single point (18 atoms, 24 k-points): 9 s on 4 vCPUs (AMD EPYC).", "Our DFT code, r²SCAN single point (18 atoms, 90 k-points): 9 s on 16 vCPUs (AMD EPYC).", "Our DFT code, r²SCAN single point with band energies, 3 runs (18 atoms, 24 k-points): from 9 s (bands at 15 k-points) to 17 s (bands at 58 k-points) on 16 vCPUs (AMD EPYC), summing to 36 s.", "Our DFT code, HSE06 single point with band energies (18 atoms, 30 k-points, bands at 3 k-points): 4.6 min on 32 vCPUs (AMD EPYC).", "Our DFT code, r²SCAN single point with band energies (18 atoms, 36 k-points, bands at 4 k-points): 23 s on 4 vCPUs (AMD EPYC).", "Our DFT code, r²SCAN DFPT Γ-point phonons, permittivity and Born charges with their ground state (18 atoms, 30 k-points, further k-points of its own for the field's response): 2.4 min on 16 vCPUs (AMD EPYC).", "pydefect, finite-size charge corrections, 12 runs: 2 to 3 s each on 4 vCPUs, summing to 26 s.", "Its runs, timed or not, include those on the perfect crystal, and the semilocal search for the defect's structures."]}}